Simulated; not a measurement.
{"formula": "Rb2Cu(H2P2O7)2·2H2O", "space_group": "P-1", "property": "surface energy and band edges", "of": {"face": "(1 0 0)", "termination": "H (out of HO), with O (out of HO) at 0.78 Å and Rb at 1.07 Å beneath it as cut"}, "method": {"name": "r²SCAN on a slab, with HSE06 for the band edges that are marked so", "program": "dft", "known_error": "Magnets with a gap are untested, and on ten faces of other crystals ionisation energies were on average 0.8 eV too low in r²SCAN and 0.4 eV off in HSE06, and up to 1.7 and 1.1 too low."}, "notes": ["The slab was started in the crystal's magnetic order, and no other was tried at the face.", "The moments are sizes, for each element's outermost atoms, however deep those lie. Each is within a sphere whose radius is about 0.4 of its atom's shortest bond, so a change in that bond at the face changes the value by that alone.", "The cut isn't flat, but goes round some atoms.", "The slab's atoms weren't shaken in DFT, so any distortion that orders the orbitals at the face may have been missed. In our tests with a U on six faces whose ions have a choice of orbitals, shaking lowered two surface energies, by 12 and 23%.", "The slab is bare and stoichiometric. A learned potential (PET-OMat) chose its cut and starting positions, from which r²SCAN relaxed it, with its middle held. A reconstruction may have been missed.", "The remaining notes are on the crystal's structure and ground state.", "r²SCAN can choose the wrong magnetic order, or give one to a crystal that really has none."], "caution": "Some of these results are doubtful; see the notes after them.", "values": {"surface_energy_J_per_m2": 0.22, "ionisation_energy_eV": 5.41, "electron_affinity_eV": 3.95, "ionisation_energy_hse06_eV": 7.23, "electron_affinity_hse06_eV": 2.65, "gap_at_face_eV": 1.47, "tensile_surface_stress_averaged_over_directions_N_per_m": 0.0, "outer_atoms_move_out_from_slab_middle_A": {"H": -0.95}, "moment_within_spheres_of_topmost_atoms_μB": {"Cu": 0.75}, "their_moment_within_spheres_in_the_crystal_μB": {"Cu": 0.76}}, "structure": {"cell": {"a": 6.887, "b": 7.458, "c": 7.827, "alpha": 83.72, "beta": 71.87, "gamma": 84.32}, "sites": [["Rb", "2i", 0.3906, 0.7738, 0.2205], ["Cu", "1a", 0, 0, 0], ["H", "2i", 0.1154, 0.3164, 0.7636], ["H", "2i", 0.132, 0.1864, 0.6157], ["H", "2i", 0.2477, 0.4557, 0.0287], ["H", "2i", 0.4457, 0.2298, 0.3952], ["P", "2i", 0.1734, 0.2302, 0.2334], ["P", "2i", 0.2472, 0.6885, 0.7577], ["O", "2i", 0.0552, 0.2133, 0.7385], ["O", "2i", 0.0659, 0.7284, 0.6657], ["O", "2i", 0.1969, 0.1136, 0.0815], ["O", "2i", 0.2312, 0.8286, 0.887], ["O", "2i", 0.2391, 0.4956, 0.8388], ["O", "2i", 0.2648, 0.4162, 0.1536], ["O", "2i", 0.264, 0.1497, 0.3781], ["O", "2i", 0.435, 0.7122, 0.5854]], "relaxed_in": "r²SCAN", "starting_structure": "a calculated one from the Materials Project", "slab": {"atoms": 93, "thickness_A": 19.6, "surface_cell": {"a": 7.46, "b": 7.83, "gamma": 83.7}}}, "ground_state": {"method": "r²SCAN", "program": "dft", "energy_above_hull_meV_per_atom": 5, "magnetic_order": "ferromagnetic", "kind_of_order_is_decided_in_this_method": false}, "notes_on_the_results": {"notes": ["Relaxing moves H atoms by up to 1.4 Å, so the values are of a face that has rearranged, and may no longer end as it was cut.", "The cut breaks 10.3 Rb–O (3.04 to 3.48 Å) bonds per nm², besides 3.4 H–O (1.49 Å) contacts, for the two new faces together.", "The remaining notes are on the crystal's structure and ground state.", "The magnetic order is undecided, since the lowest states are too close to rank with confidence.", "Without a U, the gap in r²SCAN of a compound with moments on an open d shell can be several times too narrow."]}, "run_times": {"this_property": ["The learned potential PET-OMat, first guess at the structure, which DFT may not use (31 atoms): 13 s on 4 vCPUs (Intel Xeon).", "The learned potential PET-OMat, screening and relaxations of candidate slabs, 4 runs: from 2.9 min (at most 96 atoms, 1 face) to 14 min (at most 96 atoms, 13 faces) on 16 vCPUs (Intel Xeon), summing to 27 min.", "r²SCAN relaxation in a fixed cell, 6 runs (9 k-points, spin-polarised, cell with vacuum): from 80 s (93 atoms, 11 steps) to 4.6 min (93 atoms, 9 steps) on 16 vCPUs, summing to 15 min.", "r²SCAN single point, 12 runs (spin-polarised): from 13 s (31 atoms, 36 k-points) to 61 s (93 atoms, 9 k-points, cell with vacuum) on 16 vCPUs (Intel Xeon), summing to 7.1 min.", "r²SCAN single point with band energies, 4 runs (spin-polarised): from 9 s (31 atoms, 3×3×3 k-mesh, bands at 1 k-point) to 1.8 min (93 atoms, 9 k-points, bands at 20 k-points, cell with vacuum) on 16 vCPUs, summing to 4.5 min.", "HSE06 single point with band energies (31 atoms, 3×3×3 k-mesh, bands at 3 k-points, spin-polarised): 61 s on 16 vCPUs (Intel Xeon).", "HSE06 single point, 3 runs (62 atoms, 4 k-points, spin-polarised, cell with vacuum): 2.0 to 2.6 min each on 16 vCPUs (Intel Xeon), summing to 7.0 min.", "Together these used 16 vCPU-hours.", "These runs were for 3 cuts of its faces together."]}}